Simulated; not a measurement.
{"material": "amorphous Be₁O₀.₆₁N₀.₂₆ on InGaSb₂", "family": "amorphous insulators on silicon, germanium and other cubic channels", "design": {"channel": "InGaSb2", "host": "Be", "guest": null, "share": 0.3, "nitrogen": 0.3}, "what": "one periodic stack of amorphous Be₁O₀.₆₁N₀.₂₆ and InGaSb₂(001), with two interfaces", "formula": "Be129Ga24In24N36O87Sb40", "method": "A stack is periodic, with two abrupt interfaces on InGaSb₂(001), and has no native oxide, interlayer, hydrogen or fixed charge. Both of the channel's faces end in Ga and In. The insulator has just enough extra anions to take the electrons of the faces' cut bonds. The channel is an unstrained, ordered cell of eight atoms, and not a random alloy. The insulator was melted and quenched between the faces by the learned potential PET-MAD, with every mass set to 25 u, under restraints that keep the channel whole, its back bonds free of anions, the anions apart and the film unpolarised. Then r²SCAN relaxed it for up to about eight steps at one k-point, with the channel's inner planes held, and lined up the two sides by the potentials at their atoms. The insulator's edges are medians over 6 cells of the glass alone, which PET-MAD quenched and r²SCAN relaxed. They are from PBE0 with 1/ε∞ of exact exchange, in one snapshot of PET-MAD's zero-point and 300 K vibrations. The channel's edges are HSE06's at r²SCAN's lattice, with the valence edge raised as spin–orbit coupling raises r²SCAN's. The code is our DFT code, but for the channel's lattice and spin–orbit shift and the glass's ε∞, which are VASP's.", "check_against_measurements": {"summary": "This method failed its check, against internal photoemission from one group on 12 channels and photoemission from seven groups on silicon. Between channels, a change in the insulator's conduction edge over the channel's valence edge was 0.68 eV off (root mean square), where 0.5 was allowed and predicting no change gives 0.70. A change of insulator was 0.69 eV off for electrons, against 0.64, and 0.87 for holes, against 0.92. Without silica, both were about twice as far off as predicting no change. Against internal photoemission, the conduction edges of insulators other than silica lay 0.5 eV too low on silicon, on average, and 0.5 eV too high on germanium. Barriers for holes were 0.7 eV too high on average, and Al₂O₃'s and HfO₂'s on silicon 0.9 to 2.3 eV too high. Nine of the alloy channels weren't compared, SiGe among them. The channel's gap, which the barrier for electrons subtracts, is unchecked, as are the density, the permittivity and the bonds.", "properties": {}}, "caveats": ["The potential feels no long-range field, and it sets where the ions near the interface end up, and so the interface's dipole. Melting eight pairs again in r²SCAN moved their mean barriers by up to 0.7 eV, and the standard errors leave that out.", "A stack has a gap if r²SCAN gives it over 0.3 eV at its one k-point. The others are averaged in, and the mean is unsound if they are the majority.", "By our own rule, a cell is partly crystallised if its cations' strongest Bragg peak is over half a perfect crystal's. Glassy ones have 0.15 to 0.4 of it, and some lie between.", "The hybrid's gaps of these glasses can miss those of real films by about 2 eV either way. Silica's is 9.9 eV against a measured 8.9 (Afanas'ev and Stesmans, 2000)."], "caution": "Some of these results are doubtful; see the notes after them.", "this_stack": {"electron_barrier_ev": 3.102, "hole_barrier_ev": 3.363, "r2scan_gap_at_one_k_point_ev": 1.01}, "mean_of_all_stacks": {"electron_barrier_ev": 3.756, "hole_barrier_ev": 2.709, "percent_with_a_gap": 90.0}, "partly_crystallised": false, "strongest_bragg_peak_of_the_cations": 0.109, "mean_atom_of_the_channel_faces": {"bonds_to_insulator_anions": 2.062, "bonds_to_insulator_cations": 0.188, "bonds_along_the_face": 0.0, "share_with_under_four_bonds": 0.0}, "largest_force_left_ev_angstrom": 0.048, "quench_ps": 15.0, "structure_from_learned_potential": {"lattice_angstrom": [[12.697, 0.0, 0.0], [0.0, 12.697, 0.0], [0.0, 0.0, 32.288]], "sites_fractional": [["Ga", 0.0489, 0.0158, 0.4893], ["In", 0.239, 0.2151, 0.4884], ["Ga", 0.9922, 0.4608, 0.5003], ["In", 0.2654, 0.7586, 0.4821], ["Ga", 0.4885, 0.9471, 0.5053], ["In", 0.7809, 0.2606, 0.4892], ["Ga", 0.5537, 0.4963, 0.5036], ["In", 0.7373, 0.7174, 0.4832], ["Sb", 0.1202, 0.3687, 0.4444], ["Sb", 0.3983, 0.1121, 0.4447], ["Sb", 0.1245, 0.8762, 0.436], ["Sb", 0.3979, 0.6102, 0.447], ["Sb", 0.6231, 0.3671, 0.4428], ["Sb", 0.901, 0.1207, 0.4425], ["Sb", 0.6212, 0.8787, 0.4436], ["Sb", 0.9024, 0.6132, 0.4438], ["Ga", 0.0035, 0.2527, 0.3928], ["In", 0.26, 0.0092, 0.3914], ["Ga", 0.9955, 0.7461, 0.3926], ["In", 0.2523, 0.503, 0.3954], ["Ga", 0.4969, 0.2478, 0.3943], ["In", 0.7536, 0.0046, 0.3943], ["Ga", 0.4986, 0.7498, 0.3956], ["In", 0.7541, 0.5019, 0.3951], ["Sb", 0.1164, 0.125, 0.3441], ["Sb", 0.3836, 0.375, 0.3441], ["Sb", 0.1164, 0.625, 0.3441], ["Sb", 0.3836, 0.875, 0.3441], ["Sb", 0.6164, 0.125, 0.3441], ["Sb", 0.8836, 0.375, 0.3441], ["Sb", 0.6164, 0.625, 0.3441], ["Sb", 0.8836, 0.875, 0.3441], ["Ga", 0.0, 0.0, 0.2949], ["In", 0.25, 0.25, 0.2949], ["Ga", 0.0, 0.5, 0.2949], ["In", 0.25, 0.75, 0.2949], ["Ga", 0.5, 0.0, 0.2949], ["In", 0.75, 0.25, 0.2949], ["Ga", 0.5, 0.5, 0.2949], ["In", 0.75, 0.75, 0.2949], ["Sb", 0.1164, 0.375, 0.2458], ["Sb", 0.3836, 0.125, 0.2458], ["Sb", 0.1164, 0.875, 0.2458], ["Sb", 0.3836, 0.625, 0.2458], ["Sb", 0.6164, 0.375, 0.2458], ["Sb", 0.8836, 0.125, 0.2458], ["Sb", 0.6164, 0.875, 0.2458], ["Sb", 0.8836, 0.625, 0.2458], ["Ga", 0.0, 0.25, 0.1966], ["In", 0.25, 0.0, 0.1966], ["Ga", 0.0, 0.75, 0.1966], ["In", 0.25, 0.5, 0.1966], ["Ga", 0.5, 0.25, 0.1966], ["In", 0.75, 0.0, 0.1966], ["Ga", 0.5, 0.75, 0.1966], ["In", 0.75, 0.5, 0.1966], ["Sb", 0.1164, 0.125, 0.1475], ["Sb", 0.3836, 0.375, 0.1475], ["Sb", 0.1164, 0.625, 0.1475], ["Sb", 0.3836, 0.875, 0.1475], ["Sb", 0.6164, 0.125, 0.1475], ["Sb", 0.8836, 0.375, 0.1475], ["Sb", 0.6164, 0.625, 0.1475], ["Sb", 0.8836, 0.875, 0.1475], ["Ga", 0.9943, 0.0083, 0.1017], ["In", 0.2548, 0.2455, 0.1005], ["Ga", 0.9977, 0.5032, 0.0992], ["In", 0.2521, 0.7487, 0.0944], ["Ga", 0.4981, 0.0032, 0.1021], ["In", 0.7479, 0.2556, 0.097], ["Ga", 0.4979, 0.5007, 0.096], ["In", 0.7553, 0.7477, 0.0973], ["Sb", 0.1258, 0.3771, 0.0549], ["Sb", 0.3832, 0.1165, 0.0523], ["Sb", 0.1174, 0.9009, 0.0535], ["Sb", 0.3852, 0.6199, 0.0411], ["Sb", 0.6208, 0.3815, 0.0458], ["Sb", 0.8902, 0.1319, 0.0496], ["Sb", 0.6271, 0.8969, 0.0543], ["Sb", 0.9007, 0.6355, 0.0477], ["Ga", 0.024, 0.2467, 0.0041], ["In", 0.2383, 0.0184, 0.9944], ["Ga", 0.987, 0.808, 0.0026], ["In", 0.2785, 0.4353, 0.9954], ["Ga", 0.4962, 0.2388, 0.0035], ["In", 0.7801, 0.9909, 0.9998], ["Ga", 0.5352, 0.7538, 0.0091], ["In", 0.7273, 0.5529, 0.004], ["O", 0.5294, 0.146, 0.9593], ["Be", 0.5573, 0.1155, 0.6119], ["N", 0.7668, 0.0144, 0.7213], ["Be", 0.2229, 0.7911, 0.9545], ["Be", 0.2898, 0.2854, 0.5857], ["Be", 0.5049, 0.6825, 0.7767], ["Be", 0.6223, 0.4201, 0.5832], ["O", 0.4311, 0.508, 0.6302], ["Be", 0.0341, 0.6307, 0.808], ["O", 0.1113, 0.1256, 0.7231], ["O", 0.9593, 0.3015, 0.6909], ["O", 0.9641, 0.0968, 0.5724], ["N", 0.4134, 0.0174, 0.5492], ["Be", 0.9401, 0.8043, 0.5358], ["Be", 0.1641, 0.3914, 0.6476], ["N", 0.0626, 0.4925, 0.5494], ["Be", 0.0342, 0.1811, 0.5505], ["Be", 0.6233, 0.4403, 0.663], ["N", 0.8588, 0.8511, 0.9763], ["O", 0.7568, 0.7968, 0.9145], ["O", 0.2519, 0.0151, 0.8533], ["Be", 0.2578, 0.5433, 0.6996], ["Be", 0.3435, 0.109, 0.7571], ["Be", 0.3807, 0.2098, 0.6653], ["O", 0.4988, 0.8095, 0.5224], ["Be", 0.6581, 0.826, 0.8885], ["Be", 0.4323, 0.5217, 0.7394], ["Be", 0.8577, 0.587, 0.8346], ["Be", 0.5025, 0.299, 0.6147], ["Be", 0.6665, 0.9651, 0.7052], ["Be", 0.6302, 0.117, 0.9326], ["Be", 0.7909, 0.1389, 0.7229], ["O", 0.7966, 0.4836, 0.9524], ["O", 0.1577, 0.9471, 0.6691], ["N", 0.6179, 0.347, 0.6271], ["O", 0.5667, 0.2881, 0.8406], ["Be", 0.885, 0.2899, 0.7301], ["Be", 0.9902, 0.2184, 0.7953], ["Be", 0.0942, 0.7756, 0.9185], ["Be", 0.6901, 0.5957, 0.5593], ["Be", 0.0055, 0.8596, 0.874], ["O", 0.6846, 0.6886, 0.5908], ["N", 0.8016, 0.0037, 0.8087], ["Be", 0.9607, 0.3863, 0.872], ["Be", 0.6768, 0.2526, 0.6528], ["N", 0.7604, 0.2698, 0.5545], ["Be", 0.736, 0.6796, 0.8976], ["Be", 0.4438, 0.3877, 0.9379], ["Be", 0.1803, 0.1068, 0.7658], ["O", 0.5177, 0.3327, 0.9086], ["O", 0.9604, 0.8681, 0.8309], ["Be", 0.5858, 0.7799, 0.6759], ["O", 0.9004, 0.6696, 0.8014], ["O", 0.2626, 0.7835, 0.7429], ["Be", 0.9569, 0.4257, 0.7993], ["Be", 0.6402, 0.6576, 0.6336], ["Be", 0.4987, 0.2303, 0.881], ["Be", 0.6996, 0.9659, 0.8288], ["N", 0.6009, 0.4084, 0.7091], ["Be", 0.9658, 0.4348, 0.6609], ["Be", 0.8842, 0.508, 0.7247], ["Be", 0.189, 0.0931, 0.5666], ["O", 0.0383, 0.5129, 0.7881], ["O", 0.6899, 0.5474, 0.6547], ["Be", 0.2747, 0.2383, 0.8818], ["Be", 0.8421, 0.6972, 0.7578], ["Be", 0.4496, 0.9636, 0.5944], ["Be", 0.9896, 0.1017, 0.7369], ["Be", 0.4696, 0.9557, 0.6715], ["O", 0.4673, 0.7585, 0.7425], ["Be", 0.054, 0.7941, 0.5937], ["Be", 0.2203, 0.7762, 0.7932], ["O", 0.209, 0.7078, 0.9183], ["O", 0.9406, 0.1434, 0.9153], ["O", 0.8022, 0.6024, 0.7296], ["O", 0.2204, 0.5305, 0.8674], ["Be", 0.3028, 0.9357, 0.5582], ["Be", 0.4522, 0.539, 0.5827], ["N", 0.7538, 0.2268, 0.8256], ["Be", 0.788, 0.3994, 0.547], ["Be", 0.4061, 0.7809, 0.5556], ["Be", 0.3817, 0.7484, 0.842], ["Be", 0.4288, 0.1452, 0.5534], ["Be", 0.9796, 0.9769, 0.5656], ["O", 0.368, 0.5995, 0.71], ["O", 0.3582, 0.9388, 0.6927], ["N", 0.0584, 0.7442, 0.7036], ["Be", 0.6478, 0.2909, 0.8001], ["Be", 0.1207, 0.8154, 0.6699], ["N", 0.5092, 0.4309, 0.5551], ["O", 0.5241, 0.6942, 0.6511], ["O", 0.2861, 0.3484, 0.8641], ["Be", 0.5208, 0.1843, 0.7376], ["Be", 0.8722, 0.3938, 0.9474], ["O", 0.4728, 0.2308, 0.6964], ["O", 0.3993, 0.4049, 0.7344], ["Be", 0.5256, 0.8641, 0.7387], ["Be", 0.9382, 0.6627, 0.886], ["Be", 0.8547, 0.2966, 0.6611], ["Be", 0.3613, 0.719, 0.7252], ["O", 0.2154, 0.9846, 0.5862], ["Be", 0.535, 0.6951, 0.5364], ["Be", 0.2695, 0.4173, 0.905], ["O", 0.1026, 0.7993, 0.967], ["Be", 0.6553, 0.204, 0.8542], ["O", 0.8842, 0.9548, 0.893], ["O", 0.5952, 0.128, 0.8848], ["O", 0.8488, 0.4159, 0.6462], ["O", 0.4633, 0.0957, 0.7579], ["Be", 0.7678, 0.4797, 0.6224], ["O", 0.331, 0.6917, 0.6418], ["O", 0.8568, 0.4109, 0.5069], ["Be", 0.5682, 0.504, 0.8109], ["Be", 0.4259, 0.5372, 0.8833], ["Be", 0.0501, 0.2367, 0.6748], ["O", 0.9739, 0.922, 0.523], ["N", 0.5259, 0.562, 0.7696], ["N", 0.5281, 0.2074, 0.5763], ["Be", 0.873, 0.8512, 0.923], ["O", 0.6621, 0.4269, 0.7907], ["Be", 0.079, 0.6177, 0.5614], ["O", 0.4224, 0.8503, 0.6], ["Be", 0.3694, 0.0522, 0.8703], ["Be", 0.08, 0.3765, 0.9355], ["Be", 0.4329, 0.7316, 0.6149], ["O", 0.1884, 0.612, 0.5843], ["Be", 0.9468, 0.8125, 0.7132], ["O", 0.674, 0.1462, 0.6242], ["O", 0.4215, 0.3526, 0.9823], ["Be", 0.3088, 0.3466, 0.755], ["O", 0.7031, 0.7321, 0.6739], ["N", 0.2767, 0.2192, 0.7515], ["Be", 0.8754, 0.2468, 0.5766], ["O", 0.023, 0.7253, 0.5565], ["Be", 0.491, 0.0178, 0.7911], ["Be", 0.1429, 0.4922, 0.766], ["N", 0.2184, 0.4003, 0.7857], ["Be", 0.415, 0.1146, 0.9347], ["O", 0.9652, 0.7695, 0.9066], ["Be", 0.756, 0.776, 0.9652], ["Be", 0.1814, 0.1775, 0.6389], ["N", 0.2903, 0.8285, 0.8295], ["Be", 0.2134, 0.1999, 0.7074], ["N", 0.8675, 0.8216, 0.7543], ["Be", 0.8132, 0.1336, 0.7994], ["O", 0.9756, 0.5255, 0.6946], ["O", 0.3827, 0.2951, 0.6292], ["N", 0.149, 0.1884, 0.8871], ["Be", 0.5307, 0.6483, 0.8598], ["O", 0.1631, 0.5778, 0.7276], ["Be", 0.8964, 0.9094, 0.6272], ["O", 0.2945, 0.8254, 0.538], ["O", 0.4509, 0.0214, 0.8356], ["Be", 0.7906, 0.1216, 0.6341], ["O", 0.1184, 0.8756, 0.8882], ["O", 0.0543, 0.4133, 0.6283], ["O", 0.0287, 0.6216, 0.8582], ["O", 0.1186, 0.7131, 0.7889], ["N", 0.6275, 0.6208, 0.5157], ["N", 0.7581, 0.2425, 0.6937], ["N", 0.4472, 0.6604, 0.57], ["O", 0.25, 0.463, 0.6664], ["Be", 0.1692, 0.1074, 0.8483], ["Be", 0.6591, 0.2332, 0.5816], ["N", 0.5702, 0.8979, 0.6938], ["O", 0.4878, 0.0313, 0.6322], ["O", 0.3866, 0.6561, 0.8746], ["N", 0.1177, 0.1716, 0.8063], ["Be", 0.1435, 0.7133, 0.7402], ["O", 0.8538, 0.4725, 0.8211], ["Be", 0.4665, 0.311, 0.5492], ["Be", 0.737, 0.6208, 0.6902], ["O", 0.8654, 0.031, 0.6425], ["O", 0.4374, 0.9936, 0.9118], ["O", 0.111, 0.1549, 0.9693], ["N", 0.5334, 0.5156, 0.858], ["Be", 0.0754, 0.0365, 0.6856], ["Be", 0.099, 0.534, 0.8737], ["O", 0.3748, 0.4795, 0.9199], ["O", 0.2085, 0.1932, 0.5932], ["Be", 0.955, 0.1104, 0.6215], ["O", 0.6102, 0.7041, 0.892], ["O", 0.7915, 0.8519, 0.6112], ["O", 0.1651, 0.2788, 0.6715], ["Be", 0.8798, 0.9522, 0.843], ["N", 0.2689, 0.0046, 0.767], ["O", 0.3572, 0.2506, 0.5424], ["O", 0.251, 0.4039, 0.5926], ["N", 0.9747, 0.3099, 0.831], ["N", 0.9016, 0.177, 0.76], ["O", 0.3844, 0.1739, 0.8864], ["Be", 0.2938, 0.9104, 0.7342], ["Be", 0.0295, 0.3961, 0.5809], ["O", 0.9757, 0.0034, 0.7111], ["Be", 0.7627, 0.7756, 0.5774], ["Be", 0.487, 0.3508, 0.7095], ["O", 0.5547, 0.9163, 0.7807], ["O", 0.1523, 0.7855, 0.6239], ["N", 0.8231, 0.6038, 0.8825], ["Be", 0.5513, 0.855, 0.822], ["O", 0.988, 0.2898, 0.5625], ["O", 0.6166, 0.2386, 0.7573], ["O", 0.4945, 0.8035, 0.952], ["Be", 0.8068, 0.4874, 0.904], ["Be", 0.3336, 0.4319, 0.6315], ["Be", 0.2956, 0.9543, 0.8114], ["Be", 0.2663, 0.6363, 0.8886], ["O", 0.8635, 0.4028, 0.7514], ["Be", 0.0821, 0.2436, 0.8475], ["Be", 0.9146, 0.2593, 0.9224], ["N", 0.0095, 0.9073, 0.6043], ["Be", 0.4143, 0.6109, 0.6578], ["Be", 0.2706, 0.0036, 0.6722], ["Be", 0.5772, 0.7221, 0.9392], ["Be", 0.0547, 0.6143, 0.7017], ["Be", 0.5348, 0.0077, 0.8736], ["N", 0.206, 0.3549, 0.9442], ["O", 0.822, 0.7732, 0.5358], ["O", 0.0593, 0.1285, 0.6489], ["Be", 0.6056, 0.476, 0.7496], ["N", 0.8501, 0.3551, 0.8963], ["Be", 0.1945, 0.2706, 0.7855], ["O", 0.0487, 0.4414, 0.8961], ["Be", 0.7835, 0.4313, 0.7873], ["O", 0.3074, 0.1387, 0.9574], ["Be", 0.8521, 0.0592, 0.9155], ["Be", 0.4128, 0.8924, 0.9406], ["Be", 0.9254, 0.7954, 0.7967], ["Be", 0.2159, 0.8924, 0.8633], ["O", 0.8825, 0.8552, 0.6749], ["N", 0.9733, 0.3257, 0.9597], ["O", 0.8703, 0.2132, 0.6237], ["N", 0.657, 0.6953, 0.978], ["Be", 0.8677, 0.9789, 0.6897], ["N", 0.7306, 0.4846, 0.5753], ["Be", 0.8413, 0.2951, 0.8494], ["O", 0.2804, 0.1283, 0.6694], ["Be", 0.785, 0.8079, 0.6546], ["N", 0.1266, 0.1196, 0.522], ["Be", 0.213, 0.2199, 0.9506], ["O", 0.7441, 0.0727, 0.9415], ["O", 0.5036, 0.7376, 0.8228], ["Be", 0.8145, 0.9408, 0.7608], ["Be", 0.0645, 0.1496, 0.9226], ["O", 0.3021, 0.8825, 0.9607], ["Be", 0.2435, 0.4295, 0.8335], ["Be", 0.1356, 0.9256, 0.6163], ["Be", 0.5492, 0.3921, 0.8692], ["Be", 0.6672, 0.3027, 0.7208], ["Be", 0.1833, 0.494, 0.5733], ["N", 0.6197, 0.9119, 0.8585], ["Be", 0.2336, 0.693, 0.6146]]}, "structure_after_r2scan": {"lattice_angstrom": [[12.697, 0.0, 0.0], [0.0, 12.697, 0.0], [0.0, 0.0, 32.288]], "sites_fractional": [["Ga", 0.0356, 0.0067, 0.4889], ["In", 0.2197, 0.2089, 0.4877], ["Ga", 0.9723, 0.4639, 0.4985], ["In", 0.2713, 0.752, 0.4847], ["Ga", 0.4607, 0.9506, 0.501], ["In", 0.7737, 0.258, 0.4848], ["Ga", 0.5312, 0.4972, 0.499], ["In", 0.7217, 0.7146, 0.4825], ["Sb", 0.1077, 0.3667, 0.4452], ["Sb", 0.3862, 0.1136, 0.4439], ["Sb", 0.1251, 0.8689, 0.4386], ["Sb", 0.3898, 0.6033, 0.4434], ["Sb", 0.6149, 0.3655, 0.4415], ["Sb", 0.8965, 0.1173, 0.441], ["Sb", 0.611, 0.8784, 0.4445], ["Sb", 0.8927, 0.6178, 0.4438], ["Ga", 1.0, 0.2492, 0.392], ["In", 0.253, 0.0017, 0.3914], ["Ga", 0.9959, 0.746, 0.3929], ["In", 0.2428, 0.4935, 0.3947], ["Ga", 0.4945, 0.2453, 0.3931], ["In", 0.7484, 0.9993, 0.3946], ["Ga", 0.4957, 0.7474, 0.395], ["In", 0.7507, 0.4988, 0.3949], ["Sb", 0.1164, 0.125, 0.3441], ["Sb", 0.3836, 0.375, 0.3441], ["Sb", 0.1164, 0.625, 0.3441], ["Sb", 0.3836, 0.875, 0.3441], ["Sb", 0.6164, 0.125, 0.3441], ["Sb", 0.8836, 0.375, 0.3441], ["Sb", 0.6164, 0.625, 0.3441], ["Sb", 0.8836, 0.875, 0.3441], ["Ga", 0.0, 0.0, 0.2949], ["In", 0.25, 0.25, 0.2949], ["Ga", 0.0, 0.5, 0.2949], ["In", 0.25, 0.75, 0.2949], ["Ga", 0.5, 0.0, 0.2949], ["In", 0.75, 0.25, 0.2949], ["Ga", 0.5, 0.5, 0.2949], ["In", 0.75, 0.75, 0.2949], ["Sb", 0.1164, 0.375, 0.2458], ["Sb", 0.3836, 0.125, 0.2458], ["Sb", 0.1164, 0.875, 0.2458], ["Sb", 0.3836, 0.625, 0.2458], ["Sb", 0.6164, 0.375, 0.2458], ["Sb", 0.8836, 0.125, 0.2458], ["Sb", 0.6164, 0.875, 0.2458], ["Sb", 0.8836, 0.625, 0.2458], ["Ga", 0.0, 0.25, 0.1966], ["In", 0.25, 0.0, 0.1966], ["Ga", 0.0, 0.75, 0.1966], ["In", 0.25, 0.5, 0.1966], ["Ga", 0.5, 0.25, 0.1966], ["In", 0.75, 0.0, 0.1966], ["Ga", 0.5, 0.75, 0.1966], ["In", 0.75, 0.5, 0.1966], ["Sb", 0.1164, 0.125, 0.1475], ["Sb", 0.3836, 0.375, 0.1475], ["Sb", 0.1164, 0.625, 0.1475], ["Sb", 0.3836, 0.875, 0.1475], ["Sb", 0.6164, 0.125, 0.1475], ["Sb", 0.8836, 0.375, 0.1475], ["Sb", 0.6164, 0.625, 0.1475], ["Sb", 0.8836, 0.875, 0.1475], ["Ga", 0.9958, 0.0062, 0.1012], ["In", 0.2551, 0.2447, 0.1005], ["Ga", 0.9975, 0.5038, 0.099], ["In", 0.2508, 0.7475, 0.0942], ["Ga", 0.4971, 0.0036, 0.1016], ["In", 0.7472, 0.2557, 0.0969], ["Ga", 0.4972, 0.4988, 0.0956], ["In", 0.7533, 0.7496, 0.0977], ["Sb", 0.1199, 0.3721, 0.0546], ["Sb", 0.3778, 0.1109, 0.051], ["Sb", 0.109, 0.8911, 0.0511], ["Sb", 0.3795, 0.6141, 0.0398], ["Sb", 0.6169, 0.3764, 0.0442], ["Sb", 0.8831, 0.1245, 0.0491], ["Sb", 0.6192, 0.8912, 0.0521], ["Sb", 0.8935, 0.6333, 0.0467], ["Ga", 0.0156, 0.2398, 0.005], ["In", 0.2316, 0.0087, 0.9942], ["Ga", 0.973, 0.8003, 0.9997], ["In", 0.2763, 0.4265, 0.9963], ["Ga", 0.4906, 0.2332, 0.0017], ["In", 0.7695, 0.9855, 0.9984], ["Ga", 0.5264, 0.7477, 0.0071], ["In", 0.7193, 0.5501, 0.0036], ["O", 0.5165, 0.1406, 0.9559], ["Be", 0.5353, 0.1134, 0.6065], ["N", 0.734, 0.0151, 0.7215], ["Be", 0.2069, 0.7837, 0.9511], ["Be", 0.2685, 0.2832, 0.5839], ["Be", 0.4854, 0.6748, 0.7727], ["Be", 0.5955, 0.4172, 0.5785], ["O", 0.4029, 0.5073, 0.6263], ["Be", 0.018, 0.6266, 0.8067], ["O", 0.0953, 0.116, 0.7246], ["O", 0.9309, 0.2848, 0.6911], ["O", 0.9411, 0.0953, 0.5707], ["N", 0.3852, 0.0139, 0.5469], ["Be", 0.9182, 0.802, 0.5356], ["Be", 0.1327, 0.3864, 0.6507], ["N", 0.041, 0.4917, 0.5485], ["Be", 0.0146, 0.1761, 0.5482], ["Be", 0.5951, 0.4382, 0.6596], ["N", 0.8451, 0.846, 0.9728], ["O", 0.7401, 0.7901, 0.9115], ["O", 0.2377, 0.0066, 0.8536], ["Be", 0.2328, 0.5402, 0.6969], ["Be", 0.3306, 0.1074, 0.7555], ["Be", 0.3606, 0.2011, 0.6618], ["O", 0.4523, 0.8054, 0.5128], ["Be", 0.6393, 0.8179, 0.8861], ["Be", 0.4109, 0.516, 0.7346], ["Be", 0.8357, 0.5742, 0.8305], ["Be", 0.478, 0.2959, 0.6092], ["Be", 0.6407, 0.9542, 0.7045], ["Be", 0.6164, 0.1108, 0.9296], ["Be", 0.7094, 0.1396, 0.7192], ["O", 0.7982, 0.4899, 0.9523], ["O", 0.1307, 0.9438, 0.67], ["N", 0.5867, 0.3509, 0.6231], ["O", 0.5478, 0.2766, 0.8343], ["Be", 0.8822, 0.2828, 0.7346], ["Be", 0.9894, 0.2205, 0.7997], ["Be", 0.0778, 0.7679, 0.915], ["Be", 0.6673, 0.5934, 0.5566], ["Be", 0.9904, 0.8464, 0.8689], ["O", 0.6657, 0.6845, 0.5889], ["N", 0.7849, 0.0089, 0.8085], ["Be", 0.9637, 0.3797, 0.8786], ["Be", 0.6437, 0.2513, 0.6428], ["N", 0.744, 0.2636, 0.5493], ["Be", 0.7185, 0.6722, 0.895], ["Be", 0.4366, 0.3798, 0.9346], ["Be", 0.1685, 0.103, 0.7664], ["O", 0.506, 0.3238, 0.9035], ["O", 0.9375, 0.8627, 0.8278], ["Be", 0.5615, 0.7751, 0.6725], ["O", 0.8793, 0.6611, 0.7986], ["O", 0.2399, 0.7806, 0.7402], ["Be", 0.9564, 0.4247, 0.8072], ["Be", 0.6176, 0.6527, 0.6306], ["Be", 0.4848, 0.2199, 0.877], ["Be", 0.6879, 0.9686, 0.8318], ["N", 0.5801, 0.3996, 0.7057], ["Be", 0.9388, 0.4429, 0.6552], ["Be", 0.851, 0.4966, 0.719], ["Be", 0.1678, 0.0912, 0.5672], ["O", 0.0241, 0.5089, 0.7873], ["O", 0.6643, 0.5435, 0.6519], ["Be", 0.2598, 0.2309, 0.8821], ["Be", 0.8167, 0.6898, 0.7554], ["Be", 0.4273, 0.9624, 0.5915], ["Be", 0.9722, 0.1023, 0.7393], ["Be", 0.4457, 0.9525, 0.6677], ["O", 0.4441, 0.7504, 0.7391], ["Be", 0.0265, 0.7927, 0.5948], ["Be", 0.205, 0.7712, 0.7915], ["O", 0.1929, 0.6999, 0.9145], ["O", 0.926, 0.1404, 0.9171], ["O", 0.7757, 0.5962, 0.7269], ["O", 0.2069, 0.5344, 0.8599], ["Be", 0.2743, 0.9332, 0.5583], ["Be", 0.4272, 0.5371, 0.5785], ["N", 0.7438, 0.2367, 0.8248], ["Be", 0.7658, 0.3952, 0.5432], ["Be", 0.3813, 0.7813, 0.5548], ["Be", 0.3706, 0.7423, 0.8389], ["Be", 0.404, 0.1423, 0.5497], ["Be", 0.956, 0.9751, 0.5648], ["O", 0.3434, 0.5948, 0.7066], ["O", 0.3345, 0.9364, 0.6897], ["N", 0.0281, 0.7422, 0.7047], ["Be", 0.6365, 0.2839, 0.7961], ["Be", 0.091, 0.8141, 0.6707], ["N", 0.4833, 0.43, 0.5499], ["O", 0.5018, 0.6879, 0.648], ["O", 0.2603, 0.3424, 0.8634], ["Be", 0.5099, 0.178, 0.7331], ["Be", 0.8727, 0.3988, 0.9481], ["O", 0.4551, 0.2224, 0.6933], ["O", 0.3782, 0.3997, 0.7281], ["Be", 0.5, 0.8569, 0.7352], ["Be", 0.9182, 0.6553, 0.8826], ["Be", 0.8315, 0.2921, 0.6593], ["Be", 0.3372, 0.7146, 0.7216], ["O", 0.1918, 0.9833, 0.5883], ["Be", 0.5052, 0.6934, 0.5301], ["Be", 0.2602, 0.4014, 0.9067], ["O", 0.0864, 0.7912, 0.963], ["Be", 0.6431, 0.2021, 0.8513], ["O", 0.8653, 0.9534, 0.8909], ["O", 0.5828, 0.1216, 0.8809], ["O", 0.8229, 0.4138, 0.6452], ["O", 0.4516, 0.0984, 0.7578], ["Be", 0.7399, 0.4726, 0.6194], ["O", 0.3097, 0.6946, 0.6391], ["O", 0.8377, 0.4108, 0.5036], ["Be", 0.5476, 0.4959, 0.8062], ["Be", 0.4099, 0.5285, 0.8797], ["Be", 0.0229, 0.2309, 0.6722], ["O", 0.9545, 0.9182, 0.5225], ["N", 0.5055, 0.5539, 0.7649], ["N", 0.507, 0.2048, 0.5695], ["Be", 0.8563, 0.8471, 0.9197], ["O", 0.6411, 0.4166, 0.7866], ["Be", 0.0553, 0.6165, 0.5616], ["O", 0.4129, 0.8475, 0.5973], ["Be", 0.3535, 0.0452, 0.8695], ["Be", 0.0768, 0.3737, 0.939], ["Be", 0.4145, 0.7287, 0.6121], ["O", 0.1646, 0.6105, 0.5844], ["Be", 0.9156, 0.8129, 0.7133], ["O", 0.6528, 0.1447, 0.6147], ["O", 0.4187, 0.3476, 0.9793], ["Be", 0.2913, 0.3424, 0.7512], ["O", 0.6795, 0.7285, 0.6718], ["N", 0.2604, 0.2151, 0.7496], ["Be", 0.8574, 0.2386, 0.5732], ["O", 0.9969, 0.7228, 0.5579], ["Be", 0.4726, 0.0121, 0.7885], ["Be", 0.1279, 0.4895, 0.7645], ["N", 0.2057, 0.3977, 0.7833], ["Be", 0.4037, 0.1075, 0.9337], ["O", 0.9465, 0.7629, 0.9024], ["Be", 0.7418, 0.7703, 0.9626], ["Be", 0.1582, 0.1737, 0.6382], ["N", 0.2787, 0.8221, 0.8272], ["Be", 0.1905, 0.1931, 0.7071], ["N", 0.8322, 0.8172, 0.7542], ["Be", 0.8072, 0.1409, 0.7995], ["O", 0.9501, 0.5215, 0.6924], ["O", 0.3608, 0.2846, 0.6254], ["N", 0.1377, 0.1789, 0.8896], ["Be", 0.514, 0.64, 0.8567], ["O", 0.1394, 0.5747, 0.7254], ["Be", 0.8682, 0.9145, 0.6274], ["O", 0.2637, 0.8195, 0.5424], ["O", 0.4306, 0.0124, 0.8331], ["Be", 0.7642, 0.1355, 0.6398], ["O", 0.1013, 0.8649, 0.8831], ["O", 0.0293, 0.4065, 0.6266], ["O", 0.0106, 0.6127, 0.8564], ["O", 0.1018, 0.7092, 0.7882], ["N", 0.6051, 0.6226, 0.5131], ["N", 0.7231, 0.2252, 0.6812], ["N", 0.4244, 0.6598, 0.566], ["O", 0.2219, 0.4606, 0.6632], ["Be", 0.1567, 0.0999, 0.8501], ["Be", 0.6417, 0.2147, 0.5713], ["N", 0.5438, 0.8921, 0.6902], ["O", 0.4641, 0.0326, 0.6289], ["O", 0.3755, 0.6502, 0.872], ["N", 0.1135, 0.1701, 0.8087], ["Be", 0.1194, 0.7131, 0.7394], ["O", 0.838, 0.457, 0.8166], ["Be", 0.4431, 0.3084, 0.544], ["Be", 0.7097, 0.6166, 0.6878], ["O", 0.8375, 0.0359, 0.6433], ["O", 0.4244, 0.9869, 0.9094], ["O", 0.0998, 0.1468, 0.9704], ["N", 0.5159, 0.5065, 0.8534], ["Be", 0.0497, 0.0339, 0.6868], ["Be", 0.09, 0.5354, 0.8741], ["O", 0.3628, 0.4686, 0.9165], ["O", 0.1841, 0.1933, 0.5927], ["Be", 0.9283, 0.1091, 0.6204], ["O", 0.5929, 0.6955, 0.8893], ["O", 0.7651, 0.853, 0.6108], ["O", 0.1381, 0.2744, 0.6723], ["Be", 0.8642, 0.9523, 0.8415], ["N", 0.2591, 0.0015, 0.7667], ["O", 0.3322, 0.2472, 0.5397], ["O", 0.2346, 0.4042, 0.5869], ["N", 0.9775, 0.3152, 0.8352], ["N", 0.903, 0.1831, 0.7666], ["O", 0.37, 0.1678, 0.8837], ["Be", 0.2746, 0.9086, 0.7324], ["Be", 0.0104, 0.3904, 0.578], ["O", 0.9474, 0.0072, 0.7125], ["Be", 0.7408, 0.7746, 0.5769], ["Be", 0.466, 0.3436, 0.7041], ["O", 0.5295, 0.9088, 0.7767], ["O", 0.1243, 0.7829, 0.625], ["N", 0.8038, 0.5955, 0.8782], ["Be", 0.5381, 0.8469, 0.8174], ["O", 0.9694, 0.2862, 0.5583], ["O", 0.6236, 0.2179, 0.7494], ["O", 0.4844, 0.7992, 0.9495], ["Be", 0.7991, 0.4848, 0.9041], ["Be", 0.3037, 0.4359, 0.627], ["Be", 0.2896, 0.9504, 0.8112], ["Be", 0.2534, 0.6336, 0.8836], ["O", 0.8205, 0.39, 0.7421], ["Be", 0.0818, 0.2432, 0.8506], ["Be", 0.9011, 0.2566, 0.9249], ["N", 0.9825, 0.9075, 0.6047], ["Be", 0.3892, 0.609, 0.6543], ["Be", 0.2444, 1.0, 0.6703], ["Be", 0.5625, 0.7138, 0.9368], ["Be", 0.0275, 0.6116, 0.7019], ["Be", 0.5168, 0.9975, 0.8706], ["N", 0.2014, 0.3434, 0.9459], ["O", 0.7997, 0.7746, 0.5354], ["O", 0.0364, 0.123, 0.6482], ["Be", 0.5856, 0.4671, 0.7458], ["N", 0.8457, 0.3569, 0.8976], ["Be", 0.1854, 0.2671, 0.7858], ["O", 0.0473, 0.4454, 0.901], ["Be", 0.7645, 0.415, 0.7833], ["O", 0.2964, 0.1281, 0.9559], ["Be", 0.8369, 0.0565, 0.9149], ["Be", 0.3998, 0.8846, 0.9381], ["Be", 0.8946, 0.7892, 0.7953], ["Be", 0.2027, 0.8838, 0.861], ["O", 0.8538, 0.8594, 0.6755], ["N", 0.9676, 0.3223, 0.9605], ["O", 0.8533, 0.2153, 0.6208], ["N", 0.6453, 0.687, 0.9747], ["Be", 0.8395, 0.9867, 0.6901], ["N", 0.7065, 0.4797, 0.5715], ["Be", 0.8314, 0.3108, 0.8487], ["O", 0.2564, 0.1247, 0.6677], ["Be", 0.76, 0.8083, 0.654], ["N", 0.1097, 0.1121, 0.5217], ["Be", 0.2016, 0.2084, 0.9509], ["O", 0.729, 0.0687, 0.9397], ["O", 0.4906, 0.7288, 0.8188], ["Be", 0.7864, 0.9425, 0.7609], ["Be", 0.0504, 0.1431, 0.9246], ["O", 0.2878, 0.8736, 0.9568], ["Be", 0.2276, 0.4282, 0.8317], ["Be", 0.108, 0.9248, 0.6172], ["Be", 0.532, 0.3823, 0.8634], ["Be", 0.6569, 0.3009, 0.7123], ["Be", 0.1625, 0.4937, 0.5713], ["N", 0.6023, 0.9037, 0.8551], ["Be", 0.2088, 0.6949, 0.6135]]}, "definitions": "The barrier for holes is the channel's valence edge less the insulator's, and that for electrons is the insulator's conduction edge less the channel's. By our own rule, the glass's valence edge passes over one filled level for every 20 anions, which in oxides usually puts it 0.2 to 0.7 eV under the highest, and with nitrogen can put it further. Its conduction edge passes over up to as many empty levels that are spread over fewer than ten atoms.", "notes_on_the_results": {"caveats": ["The channel has next to no gap in this calculation, and any that the real one has would lower the barrier for electrons."]}, "run_times": ["r²SCAN and HSE06 on the channel's crystal in our DFT code (8 atoms): 296 s on 16 vCPUs (Intel Xeon).", "melt, quench and vibrations of the glass with PET-MAD, 6 runs (161 atoms): 1,662 to 3,516 s each on 4 vCPUs (AMD EPYC, Intel Xeon).", "r²SCAN relaxation of the glass in our DFT code, 6 runs (161 atoms): 75 to 212 s each on 16 vCPUs (AMD EPYC).", "levels of the glass in our DFT code, once with HSE06 and twice with dielectric-dependent PBE0, 6 runs (161 atoms): 147 to 275 s each on 16 vCPUs (AMD EPYC).", "melt and quench of the insulator on the channel with PET-MAD, 10 runs (340 atoms): 955 to 3,352 s each on 16 vCPUs (AMD EPYC, Intel Xeon).", "r²SCAN relaxation of the stack in our DFT code, 10 runs (340 atoms): 241 to 837 s each on 16 vCPUs (AMD EPYC, Intel Xeon)."]}